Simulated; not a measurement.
{"formula": "V12ZnGe3", "space_group": "Pmmm", "property": "orbital make-up of the electronic states", "method": {"name": "r²SCAN, with Löwdin's projections of the states", "program": "our DFT code", "known_error": "In our tests on 61 crystals, our DFT code and VASP agreed within 0.05 eV on a centre and 1 point on a share nine times in ten, but another choice of orbitals often changes a share by 10 to 60% of itself, and typically moves a centre by 0.1 eV, or by 0.3 for an early metal's d and 0.7 for a metal's p."}, "notes": ["Our DFT code projects the states on free atoms' orbitals, made orthogonal by Löwdin's method, and our own script averages over energy, so counts and shares are approximate.", "A shell's centre is the mean energy of the middle 80% of its filled states, over all its element's atoms, and its marks are the means around their 10% and 90% points. Its count includes its share of the bonds, so a formally empty shell has one too.", "In our tests against measurement (in arXiv:1505.05245 and arXiv:2007.11150), r²SCAN put the d states of Zn and Cd 1.6 to 3.2 eV too high.", "Energies are from the Fermi level, and states are counted down to −17 eV. A shell may have gaps between its marks, so its centre is a mean and needn't be a level. Weight in a distant band can pull a mark far out, and the centre too.", "Densities of states are of both spins, and are converged to about 5%, except beside narrow peaks and in dips. Those at the Fermi level are averaged over about 0.1 eV, so beside a steep edge they take in its tail.", "The rest of the states lies in shells that aren't named, such as most elements' outer s, or in no orbital, as between the atoms. Most metals' empty p shells aren't projected on, so their neighbours' counts and shares take in part of that weight.", "The remaining notes are on the crystal's structure and ground state.", "r²SCAN can give a metal moments that are too large, or that the real one lacks, and can choose the wrong order."], "caution": "The crystal's structure or ground state is in some doubt; see the notes after the results.", "values": {"filled_shells": {"V 3d": {"electrons_per_atom": 4.0, "centre_eV": -1.55, "lower_mark_eV": -3.7, "upper_mark_eV": -0.3}, "Zn 3d": {"electrons_per_atom": 9.9, "centre_eV": -7.27, "lower_mark_eV": -7.3, "upper_mark_eV": -7.2}, "Ge 4s": {"electrons_per_atom": 1.3, "centre_eV": -9.68, "lower_mark_eV": -10.3, "upper_mark_eV": -6.9}, "Ge 4p": {"electrons_per_atom": 3.3, "centre_eV": -3.68, "lower_mark_eV": -5.2, "upper_mark_eV": -1.5}}, "states_at_the_fermi_level_per_eV_per_atom": 1.01, "mean_states_per_eV_per_atom_in_ranges_from_the_fermi_level": {"−1.5 to 0 eV": 1.14, "−0.3 to 0 eV": 1.16, "0 to 0.3 eV": 0.88, "0 to 1.5 eV": 0.71}, "shares_at_the_fermi_level_percent": {"V 3d": 87, "Ge 4p": 3, "the rest": 10}, "states_at_the_fermi_level_per_eV_per_atom_of_its_element": {"V 3d": 1.16, "Zn 3d": 0.034, "Ge 4s": 0.017, "Ge 4p": 0.15}}, "structure": {"cell": {"a": 4.751, "b": 4.758, "c": 9.535}, "sites": [["V", "2i", 0.2494, 0, 0], ["V", "2j", 0.252, 0, 0.5], ["V", "2r", 0, 0.5, 0.1244], ["V", "2r", 0, 0.5, 0.372], ["V", "4v", 0.5, 0.2493, 0.2537], ["Zn", "1f", 0.5, 0.5, 0], ["Ge", "1h", 0.5, 0.5, 0.5], ["Ge", "2q", 0, 0, 0.2529]], "relaxed_in": "r²SCAN", "starting_structure": "a calculated one from the Alexandria database"}, "ground_state": {"method": "r²SCAN", "program": "our DFT code", "energy_above_hull_meV_per_atom": 19, "magnetic_order": "antiferromagnetic"}, "notes_on_the_results": {"notes": ["Within 1.5 eV of the Fermi level the density of states, per eV and atom and averaged over about 0.1 eV, is highest (1.39) at −0.55 eV. It stays above half of that from −2.28 to +0.42 eV, which reaches beyond those 1.5 eV. Within 1.5 eV of the Fermi level it is lowest (0.47) at +0.55 eV.", "The remaining notes are on the crystal's structure and ground state.", "In its magnetic order, a distortion shifts atoms by up to 0.07 Å, which is averaged out in the structure that is given."]}, "run_times": {"this_property": ["Our DFT code, r²SCAN single point with density of states (16 atoms, 256 k-points, 1,372-point k-mesh for the density of states, spin-polarised): 6.2 min on 16 vCPUs (AMD EPYC)."]}}